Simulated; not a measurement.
{"material": "amorphous B₀.₉Hf₀.₁O₁.₅₅ on Si", "family": "amorphous insulators on silicon, germanium and other cubic channels", "design": {"channel": "Si", "host": "B", "guest": "Hf", "share": 0.1, "nitrogen": 0}, "what": "one cell of amorphous B₀.₉Hf₀.₁O₁.₅₅", "formula": "Hf5B44O76", "method": "Quenched from the melt with the learned potential PET-MAD, which also gave the vibrations, and relaxed with its cell in r²SCAN (our DFT code). The gap with vibrations is from one snapshot, so its difference from the gap at rest is noisy. A gap is at Γ. It passes over one filled level for every 20 anions, and up to as many empty ones that are spread over fewer than ten atoms. The optical permittivity is from r²SCAN in VASP.", "check_against_measurements": {"summary": "This method failed its check, against internal photoemission from one group on 12 channels and photoemission from seven groups on silicon. Between channels, a change in the insulator's conduction edge over the channel's valence edge was 0.68 eV off (root mean square), where 0.5 was allowed and predicting no change gives 0.70. A change of insulator was 0.69 eV off for electrons, against 0.64, and 0.87 for holes, against 0.92. Without silica, both were about twice as far off as predicting no change. Against internal photoemission, the conduction edges of insulators other than silica lay 0.5 eV too low on silicon, on average, and 0.5 eV too high on germanium. Barriers for holes were 0.7 eV too high on average, and Al₂O₃'s and HfO₂'s on silicon 0.9 to 2.3 eV too high. Nine of the alloy channels weren't compared, SiGe among them. The channel's gap, which the barrier for electrons subtracts, is unchecked, as are the density, the permittivity and the bonds.", "properties": {}}, "caveats": ["By our own rule, a cell is partly crystallised if its cations' strongest Bragg peak is over half a perfect crystal's. Glassy ones have 0.15 to 0.4 of it, and some lie between.", "The hybrid's gaps of these glasses can miss those of real films by about 2 eV either way. Silica's is 9.9 eV against a measured 8.9 (Afanas'ev and Stesmans, 2000)."], "quench_ps": 13.8, "partly_crystallised": false, "density_g_cm3": 2.29, "optical_permittivity_zz": 2.133, "gap_ev": {"r2scan": 5.692, "hse06": 6.757, "dielectric_dependent_pbe0": 10.04, "dielectric_dependent_pbe0_with_vibrations": 9.162}, "cations": {"B": {"anions_around": 3.023, "median_bond_angstrom": 1.366}, "Hf": {"anions_around": 5.6, "median_bond_angstrom": 2.01}}, "largest_force_left_ev_angstrom": 0.051, "structure_from_learned_potential": {"lattice_angstrom": [[12.397, 0.0, 0.0], [0.0, 12.397, 0.0], [0.0, 0.0, 12.397]], "sites_fractional": [["O", 0.2132, 0.3042, 0.6547], ["O", 0.9688, 0.0658, 0.8103], ["O", 0.3149, 0.9616, 0.9113], ["O", 0.3668, 0.8404, 0.3694], ["B", 0.6379, 0.6971, 0.0219], ["Hf", 0.5597, 0.4545, 0.2445], ["B", 0.7748, 0.1045, 0.2662], ["B", 0.9131, 0.8989, 0.0514], ["O", 0.9684, 0.0043, 0.6244], ["O", 0.7184, 0.1725, 0.3342], ["B", 0.5719, 0.329, 0.4637], ["B", 0.7196, 0.1608, 0.0766], ["Hf", 0.0655, 0.7246, 0.4482], ["O", 0.9149, 0.9261, 0.1588], ["O", 0.2919, 0.1627, 0.5567], ["O", 0.0343, 0.6082, 0.0099], ["O", 0.598, 0.9055, 0.5646], ["B", 0.8286, 0.7298, 0.5893], ["B", 0.2901, 0.27, 0.5845], ["B", 0.1172, 0.6332, 0.0734], ["O", 0.0521, 0.4659, 0.232], ["B", 0.1557, 0.4736, 0.1875], ["B", 0.7197, 0.3571, 0.0926], ["B", 0.2125, 0.8124, 0.0605], ["O", 0.3203, 0.7941, 0.055], ["B", 0.4272, 0.4234, 0.5598], ["B", 0.8813, 0.4607, 0.5735], ["B", 0.6083, 0.9839, 0.0691], ["O", 0.671, 0.0785, 0.0207], ["O", 0.4759, 0.9886, 0.331], ["O", 0.4126, 0.4168, 0.1961], ["O", 0.3439, 0.0043, 0.4672], ["O", 0.1677, 0.9086, 0.0246], ["B", 0.6367, 0.8166, 0.1587], ["O", 0.3409, 0.2716, 0.296], ["Hf", 0.4243, 0.8355, 0.943], ["O", 0.5517, 0.9364, 0.7542], ["O", 0.1407, 0.0491, 0.9046], ["B", 0.4385, 0.623, 0.5698], ["Hf", 0.6334, 0.0365, 0.858], ["O", 0.193, 0.7584, 0.3669], ["O", 0.6957, 0.4361, 0.3394], ["O", 0.098, 0.8911, 0.7097], ["B", 0.1666, 0.802, 0.7095], ["B", 0.5996, 0.9587, 0.6607], ["B", 0.1298, 0.2641, 0.7134], ["B", 0.1117, 0.6198, 0.6753], ["O", 0.8546, 0.5655, 0.1235], ["B", 0.4259, 0.2534, 0.3601], ["O", 0.3531, 0.3451, 0.5338], ["O", 0.8294, 0.4994, 0.6633], ["O", 0.6682, 0.0514, 0.6723], ["O", 0.7559, 0.1045, 0.509], ["O", 0.1412, 0.7384, 0.0987], ["O", 0.716, 0.6517, 0.9635], ["O", 0.351, 0.6536, 0.3554], ["O", 0.1281, 0.7038, 0.7452], ["O", 0.5425, 0.9595, 0.9692], ["B", 0.8625, 0.5858, 0.7267], ["O", 0.792, 0.9999, 0.8501], ["B", 0.5326, 0.9505, 0.2446], ["B", 0.3556, 0.112, 0.4824], ["B", 0.0439, 0.4301, 0.6778], ["O", 0.3974, 0.5227, 0.5957], ["O", 0.9865, 0.4297, 0.5815], ["O", 0.8747, 0.7432, 0.4868], ["O", 0.8388, 0.1301, 0.6808], ["B", 0.5052, 0.2474, 0.7836], ["O", 0.6378, 0.4269, 0.1094], ["O", 0.2679, 0.8124, 0.6722], ["O", 0.4217, 0.7093, 0.6329], ["O", 0.9331, 0.9864, 0.9827], ["O", 0.7239, 0.849, 0.4316], ["O", 0.8968, 0.8007, 0.0118], ["B", 0.3019, 0.7521, 0.3642], ["O", 0.0029, 0.6042, 0.3606], ["O", 0.8202, 0.3751, 0.1345], ["O", 0.8281, 0.4512, 0.4775], ["B", 0.4589, 0.6326, 0.3738], ["B", 0.3255, 0.3638, 0.2317], ["O", 0.5427, 0.7354, 0.9834], ["O", 0.886, 0.8363, 0.3248], ["B", 0.3578, 0.756, 0.7095], ["O", 0.8208, 0.0124, 0.3042], ["O", 0.0482, 0.3341, 0.7347], ["O", 0.8759, 0.4746, 0.2912], ["O", 0.5342, 0.4033, 0.5336], ["O", 0.1824, 0.5532, 0.1202], ["B", 0.795, 0.4534, 0.374], ["B", 0.8252, 0.8117, 0.4119], ["O", 0.6498, 0.2582, 0.4923], ["B", 0.0422, 0.9185, 0.6185], ["B", 0.7061, 0.1771, 0.4425], ["B", 0.8917, 0.0117, 0.8881], ["B", 0.0881, 0.0909, 0.8244], ["O", 0.5738, 0.8478, 0.2451], ["O", 0.4983, 0.637, 0.4772], ["O", 0.221, 0.3897, 0.2152], ["B", 0.8722, 0.9261, 0.2569], ["B", 0.3954, 0.9432, 0.3894], ["O", 0.0914, 0.5196, 0.718], ["O", 0.1243, 0.1587, 0.7472], ["B", 0.6808, 0.8407, 0.5331], ["O", 0.8788, 0.5838, 0.8313], ["O", 0.5181, 0.3225, 0.3605], ["O", 0.0496, 0.8654, 0.5256], ["O", 0.4438, 0.3087, 0.736], ["O", 0.5704, 0.1815, 0.831], ["B", 0.847, 0.4741, 0.1731], ["B", 0.9261, 0.0678, 0.6999], ["O", 0.8853, 0.6794, 0.6656], ["O", 0.702, 0.2614, 0.0388], ["O", 0.382, 0.7557, 0.8138], ["B", 0.9874, 0.5204, 0.2986], ["O", 0.783, 0.1355, 0.1621], ["O", 0.5469, 0.0191, 0.1597], ["B", 0.2146, 0.9721, 0.9464], ["B", 0.7538, 0.0969, 0.6173], ["Hf", 0.8773, 0.6454, 0.9815], ["O", 0.6555, 0.712, 0.1349], ["O", 0.6787, 0.8961, 0.0927], ["O", 0.7301, 0.7757, 0.6086], ["O", 0.1152, 0.6371, 0.5669], ["O", 0.5236, 0.5971, 0.294], ["O", 0.4339, 0.1696, 0.4287]]}, "structure_after_r2scan": {"lattice_angstrom": [[12.549, 0.154, -0.296], [0.154, 12.149, 0.299], [-0.296, 0.299, 12.305]], "sites_fractional": [["O", 0.2222, 0.2761, 0.6527], ["O", 0.9908, 0.0417, 0.8095], ["O", 0.3415, 0.9311, 0.905], ["O", 0.2971, 0.8833, 0.2762], ["B", 0.6677, 0.6979, 0.0523], ["Hf", 0.5087, 0.4833, 0.282], ["B", 0.7801, 0.1203, 0.2558], ["B", 0.9284, 0.8902, 0.0673], ["O", 0.9883, 0.9936, 0.621], ["O", 0.7274, 0.1897, 0.3218], ["B", 0.5819, 0.3219, 0.484], ["B", 0.6902, 0.1758, 0.0733], ["Hf", 0.0435, 0.7344, 0.4218], ["O", 0.9307, 0.9414, 0.165], ["O", 0.2895, 0.1381, 0.5435], ["O", 0.064, 0.6104, 0.0431], ["O", 0.608, 0.9616, 0.5315], ["B", 0.8309, 0.7747, 0.6069], ["B", 0.296, 0.242, 0.5833], ["B", 0.1451, 0.6077, 0.1186], ["O", 0.0251, 0.443, 0.3255], ["B", 0.1199, 0.452, 0.2728], ["B", 0.6512, 0.3669, 0.127], ["B", 0.2706, 0.7409, 0.0322], ["O", 0.3648, 0.7231, 0.9866], ["B", 0.4412, 0.3822, 0.6103], ["B", 0.8592, 0.4925, 0.5864], ["B", 0.6041, 0.9957, 0.0381], ["O", 0.6639, 0.0997, 0.9963], ["O", 0.427, 0.0181, 0.2627], ["O", 0.3596, 0.437, 0.2624], ["O", 0.3239, 0.0018, 0.4204], ["O", 0.209, 0.8357, 0.0056], ["B", 0.6303, 0.8401, 0.1605], ["O", 0.3405, 0.2537, 0.3286], ["Hf", 0.464, 0.8145, 0.9059], ["O", 0.5528, 0.9935, 0.7159], ["O", 0.159, 0.9978, 0.9081], ["B", 0.4192, 0.5829, 0.5548], ["Hf", 0.6551, 0.053, 0.835], ["O", 0.1492, 0.7732, 0.3195], ["O", 0.6554, 0.4797, 0.3621], ["O", 0.1158, 0.8637, 0.7049], ["B", 0.1862, 0.773, 0.6997], ["B", 0.6104, 0.0104, 0.6297], ["B", 0.139, 0.2383, 0.7075], ["B", 0.1125, 0.5937, 0.6391], ["O", 0.8976, 0.5108, 0.1405], ["B", 0.433, 0.2413, 0.3893], ["O", 0.3699, 0.3139, 0.5501], ["O", 0.841, 0.5465, 0.6781], ["O", 0.6956, 0.0834, 0.6545], ["O", 0.7954, 0.1194, 0.4965], ["O", 0.2358, 0.6664, 0.1088], ["O", 0.7472, 0.6308, 0.0242], ["O", 0.3217, 0.7124, 0.3749], ["O", 0.1496, 0.668, 0.7103], ["O", 0.5677, 0.9568, 0.9297], ["B", 0.8757, 0.6253, 0.7478], ["O", 0.8087, 0.0007, 0.8465], ["B", 0.4973, 0.9743, 0.1945], ["B", 0.3551, 0.0939, 0.47], ["B", 0.0291, 0.4054, 0.6567], ["O", 0.4098, 0.4928, 0.6205], ["O", 0.9418, 0.4176, 0.5847], ["O", 0.8719, 0.7638, 0.5036], ["O", 0.872, 0.132, 0.6766], ["B", 0.5293, 0.2758, 0.7687], ["O", 0.5674, 0.431, 0.1487], ["O", 0.2896, 0.7946, 0.6918], ["O", 0.403, 0.6855, 0.5904], ["O", 0.9526, 0.9619, 0.9809], ["O", 0.7264, 0.8709, 0.4171], ["O", 0.9091, 0.7854, 0.0538], ["B", 0.2557, 0.7897, 0.3206], ["O", 0.9499, 0.6263, 0.3462], ["O", 0.7536, 0.3878, 0.1604], ["O", 0.79, 0.509, 0.4974], ["B", 0.41, 0.6511, 0.3602], ["B", 0.2958, 0.355, 0.2899], ["O", 0.587, 0.7357, 0.982], ["O", 0.8961, 0.8489, 0.3351], ["B", 0.3868, 0.7395, 0.6834], ["O", 0.839, 0.0324, 0.3012], ["O", 0.0478, 0.3012, 0.7056], ["O", 0.8374, 0.4746, 0.3145], ["O", 0.55, 0.3666, 0.5738], ["O", 0.1422, 0.5433, 0.2143], ["B", 0.756, 0.487, 0.3948], ["B", 0.827, 0.8285, 0.4159], ["O", 0.6798, 0.27, 0.4866], ["B", 0.0599, 0.9038, 0.6136], ["B", 0.732, 0.1921, 0.4318], ["B", 0.9098, 0.9965, 0.8855], ["B", 0.1099, 0.0584, 0.8306], ["O", 0.5466, 0.8731, 0.2214], ["O", 0.4448, 0.5748, 0.4459], ["O", 0.187, 0.3615, 0.2889], ["B", 0.8873, 0.9426, 0.2609], ["B", 0.3516, 0.9665, 0.3205], ["O", 0.0918, 0.4901, 0.6832], ["O", 0.1468, 0.1375, 0.764], ["B", 0.6887, 0.8888, 0.5178], ["O", 0.9001, 0.6071, 0.8531], ["O", 0.5134, 0.3202, 0.3882], ["O", 0.0664, 0.8604, 0.5168], ["O", 0.4493, 0.3312, 0.7312], ["O", 0.6063, 0.216, 0.808], ["B", 0.8245, 0.4598, 0.1946], ["B", 0.9518, 0.057, 0.6969], ["O", 0.8811, 0.7316, 0.6979], ["O", 0.637, 0.2732, 0.0686], ["O", 0.4636, 0.7516, 0.7612], ["B", 0.9473, 0.5212, 0.3272], ["O", 0.7695, 0.1392, 0.147], ["O", 0.5201, 0.0332, 0.1022], ["B", 0.2429, 0.9205, 0.9387], ["B", 0.7879, 0.1142, 0.6057], ["Hf", 0.906, 0.6295, 0.0138], ["O", 0.6669, 0.734, 0.1603], ["O", 0.6767, 0.9185, 0.0945], ["O", 0.7408, 0.8404, 0.6102], ["O", 0.0958, 0.6214, 0.5313], ["O", 0.4644, 0.6404, 0.2694], ["O", 0.4514, 0.1443, 0.4487]]}, "run_times": ["r²SCAN and HSE06 on the channel's crystal in our DFT code (8 atoms): 26 s on 16 vCPUs (Intel Xeon).", "melt, quench and vibrations of the glass with PET-MAD, 6 runs (125 atoms): 3,006 to 3,530 s each on 4 vCPUs (AMD EPYC, Intel Xeon).", "r²SCAN relaxation of the glass in our DFT code, 6 runs (125 atoms): 363 to 659 s each on 16 vCPUs (AMD EPYC).", "levels of the glass in our DFT code, once with HSE06 and twice with dielectric-dependent PBE0, 6 runs (125 atoms): 236 to 703 s each on 16 vCPUs (AMD EPYC, Intel Xeon).", "melt and quench of the insulator on the channel with PET-MAD, 10 runs (244 atoms): 592 to 1,449 s each on 16 vCPUs (AMD EPYC, Intel Xeon).", "r²SCAN relaxation of the stack in our DFT code, 10 runs (244 atoms): 160 to 281 s each on 16 vCPUs (AMD EPYC, Intel Xeon)."]}